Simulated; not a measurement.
{"material": "amorphous SiO₂/largely crystalline HfO₂ with an oxide layer of 75% Tb and 25% P", "family": "dipole layers between amorphous silica and largely crystalline hafnia", "design": {"dopant": "Tb", "codopant": "P", "share": 25}, "added_cations_1e14_per_cm2": {"P": 1.81, "Tb": 5.44}, "method": "Learned potentials made this structure. NEP89 quenched the two films, and PET-MAD relaxed them, and then, with every mass set to 25 u, melted the middle of the stack at 5000 K, held it at 3200 K for 4.5 ps, cooled it to 1400 K in 9 ps and then to 100 K, and relaxed it. r²SCAN in our DFT code at 500 eV (PAW, Γ point, dipole correction) then relaxed it for up to 12 steps, towards 0.12 eV/Å. Atoms tagged 0 stayed where the potentials put them, and those tagged 2 moved as one body. The undoped stacks' and crystalline oxides' values were calculated beforehand in our DFT code, with the same PAW files. A threshold shift is the vacuum step of a blank, which is the same stack with a layer of HfO₂, less this stack's. The learned potential is poor for open 4f shells, so it melted Y in place of Tb, and only the DFT relaxation tells the two apart. There Tb is trivalent, with its 4f electrons held in the core, so their levels are left out of the gap. In trials with P alone, no chain of bonds joined the silica to the hafnia in 3 of 16 cells. The shift of such a cell is that of two separate faces with the oxide between them, and not of a bonded gate stack.", "check_against_measurements": "This method missed its check: for six elements, differences between mean shifts were 0.32 V off, where 0.25 was allowed and predicting no change gives 0.44. That supports a large change's direction, and not its size. The other quantities are unchecked. No measured shift was compared for P. No measured shift was compared for Tb.", "limits": "There is no silicon channel, gate metal or fixed charge, and the layer was put at the interface by hand. The potentials have no explicit long-range electrostatics. PET-MAD's energies favour large dipoles more than r²SCAN's do, so it probably exaggerates differences between layers. The slab's free faces can set its gap. The melt's height is fixed by an assumed volume for each oxide, which the added thickness mostly repeats.", "note": "This is one small glass. Its step scatters from glass to glass by 0.6 to 1.2 V, depending on the layer, so only the mean of many is a prediction. A state's shares are as our DFT code divides it among the atoms, and another division would give other shares.", "caution": "Some of these results are doubtful; see the notes after them.", "zero_of_the_shifts": "The blank only adds HfO₂ to HfO₂, which should shift nothing, yet its vacuum step lies 0.26 ± 0.05 V from that of the stack with no layer, for an unknown cause. So the zero of these shifts is unsure by about that much, and those from the blank were mostly more negative than the measured ones.", "threshold_shift_of_all_cells_V": {"mean": -0.314, "standard_error": 0.079, "cells": 126, "mean_from_the_stack_with_no_layer": -0.048}, "r2SCAN": {"vacuum_step_hafnia_less_silica_eV": -1.52, "slab_gap_eV": 3.789, "highest_filled_state_shares": {"Si": 0.03, "O": 0.95, "Hf": 0.0, "P": 0.0, "Tb": 0.02}, "lowest_empty_state_shares": {"Si": 0.0, "O": 0.42, "Hf": 0.58, "P": 0.0, "Tb": 0.0}, "threshold_shift_V": -0.106, "largest_force_left_eV_per_angstrom": 0.079, "dopants": {"P": {"effective_coordination_number": 3.95, "oxygen_bond_angstrom": 1.542, "share_of_its_oxygens_on_Si": 0.0, "share_of_its_oxygens_on_Hf": 0.5}, "Tb": {"effective_coordination_number": 5.01, "oxygen_bond_angstrom": 2.26, "share_of_its_oxygens_on_Si": 0.61, "share_of_its_oxygens_on_Hf": 0.39}}, "Si_O_Si_bridges": 39, "oxygens_on_one_Si": 17, "O_O_bonds": 0}, "structure_from_the_learned_potentials": {"cell_angstrom": [10.5, 10.5, 30.0], "elements": "Si Si O O Si O O Si O Si Si Si O O O O Si Si O O O O Si O O O O O Si O Si O O O O O Si O Si O Si O O O O O O O O O Si O Si Si Si Si O Si O O O O O Si Si O O O O O O Si O O O O O O Hf O O O O O Hf O O Hf O Hf O O Hf O O O Hf Hf O Hf Hf O O Hf O O O O Hf Hf O Hf Hf Hf O O O O Hf O O O O O O O Hf O Hf Hf O O Hf O O O O Hf Hf Hf O Hf O O O O P O Tb Tb Tb P Tb O Tb O O O O Tb O O O O O O", "tags": "1001111011100101110100101010010110101001110001111110100011100001001110101122122121122222211111211212222112122221212111122211111121222121212111221111111111111111111111", "positions_angstrom": [[9.167, 1.25, 11.844], [10.06, 7.42, 6.52], [2.42, 7.739, 7.658], [3.561, 8.169, 10.034], [7.701, 2.626, 16.931], [0.639, 3.568, 9.625], [6.58, 5.661, 10.455], [6.4, 3.985, 7.066], [3.833, 2.006, 12.002], [2.998, 2.316, 17.083], [5.758, 9.971, 12.326], [7.18, 6.887, 6.214], [9.618, 8.591, 7.572], [3.859, 3.569, 16.645], [2.889, 2.609, 8.582], [0.467, 9.284, 9.728], [10.228, 3.83, 10.935], [7.254, 4.345, 9.885], [6.654, 5.325, 6.124], [10.467, 5.213, 11.849], [2.307, 5.9, 5.863], [6.117, 7.909, 5.483], [3.783, 3.663, 11.815], [0.992, 3.598, 7.057], [4.034, 4.174, 10.263], [8.722, 7.001, 5.654], [0.21, 7.228, 13.319], [6.251, 1.048, 8.63], [8.091, 9.01, 7.937], [4.88, 4.413, 12.734], [3.432, 8.661, 8.509], [1.969, 0.53, 10.876], [9.096, 2.084, 16.305], [0.709, 1.144, 8.504], [6.085, 0.502, 11.178], [4.889, 4.062, 7.636], [9.603, 6.582, 12.372], [2.571, 5.163, 8.337], [4.986, 8.916, 6.108], [6.336, 10.083, 13.765], [1.469, 0.019, 9.41], [2.2, 0.468, 13.63], [0.806, 8.001, 5.616], [0.138, 6.085, 7.281], [6.625, 2.439, 6.485], [3.756, 0.848, 16.74], [6.374, 3.024, 10.324], [8.174, 6.207, 13.14], [10.283, 2.439, 11.787], [8.727, 4.153, 10.48], [4.064, 8.305, 11.53], [2.778, 10.134, 8.501], [9.539, 9.077, 10.513], [1.266, 2.675, 8.391], [3.678, 4.028, 8.703], [6.469, 0.862, 7.006], [5.724, 8.416, 11.692], [2.847, 0.756, 12.211], [8.348, 1.417, 10.431], [7.447, 4.266, 8.266], [7.717, 10.283, 6.949], [4.834, 8.659, 7.714], [3.55, 8.438, 5.422], [6.774, 1.488, 10.101], [1.484, 5.181, 7.111], [7.299, 7.582, 7.699], [2.3, 4.07, 12.244], [8.245, 9.351, 9.523], [7.096, 4.003, 16.308], [5.354, 0.035, 6.081], [3.984, 9.893, 12.15], [2.321, 7.546, 6.044], [10.436, 2.316, 19.201], [4.765, 4.373, 20.048], [3.65, 4.381, 24.527], [6.095, 7.875, 24.575], [8.084, 0.951, 20.859], [6.415, 6.123, 22.763], [7.532, 0.875, 23.043], [2.792, 8.113, 20.848], [3.694, 6.12, 22.567], [0.064, 9.18, 20.327], [6.766, 1.28, 16.607], [8.948, 9.623, 22.566], [7.532, 4.374, 23.049], [8.902, 7.875, 24.524], [3.649, 0.876, 24.518], [2.283, 7.872, 23.045], [6.09, 0.871, 24.568], [1.284, 4.232, 19.247], [2.343, 0.886, 20.881], [5.169, 7.419, 19.82], [8.66, 9.562, 20.285], [5.148, 2.141, 18.713], [8.896, 0.877, 24.519], [10.0, 4.787, 20.041], [9.792, 8.609, 17.327], [10.196, 6.123, 24.152], [8.767, 7.786, 18.946], [2.283, 4.374, 23.049], [4.948, 9.621, 24.146], [6.414, 2.625, 22.761], [1.168, 9.624, 22.765], [6.659, 7.714, 18.336], [9.823, 5.496, 15.547], [6.094, 4.37, 24.578], [10.155, 10.049, 15.867], [8.942, 2.628, 22.567], [4.946, 6.122, 24.154], [2.28, 0.875, 23.047], [3.693, 2.631, 22.568], [8.47, 6.055, 20.318], [7.535, 7.873, 23.048], [5.376, 0.381, 17.899], [1.164, 6.122, 22.758], [7.769, 2.878, 18.536], [8.112, 7.865, 16.504], [6.532, 9.617, 19.251], [8.756, 2.767, 20.292], [8.9, 4.381, 24.524], [3.696, 9.621, 22.562], [1.163, 2.624, 22.757], [9.084, 10.335, 18.336], [1.223, 9.976, 17.931], [2.403, 4.204, 20.969], [7.624, 4.333, 20.963], [3.932, 2.416, 20.414], [3.878, 9.886, 19.061], [10.195, 9.622, 24.154], [3.719, 6.075, 20.411], [0.845, 7.871, 24.574], [0.839, 0.875, 24.576], [4.945, 2.624, 24.154], [2.589, 2.604, 18.701], [0.843, 4.371, 24.575], [7.157, 5.819, 18.777], [3.652, 7.874, 24.517], [1.877, 9.722, 19.873], [10.194, 2.624, 24.152], [4.869, 9.415, 20.718], [5.086, 0.85, 20.977], [10.446, 1.173, 17.536], [6.419, 9.622, 22.755], [8.942, 6.125, 22.566], [1.842, 5.632, 15.375], [2.453, 5.836, 18.978], [5.018, 7.8, 15.908], [0.698, 4.587, 17.348], [8.091, 0.276, 14.956], [5.452, 4.314, 17.943], [5.986, 6.16, 12.386], [0.646, 5.698, 16.291], [1.911, 5.877, 13.228], [5.718, 8.98, 16.733], [2.131, 10.161, 15.613], [8.444, 1.378, 13.26], [9.324, 7.578, 11.096], [1.553, 1.828, 16.423], [0.584, 7.108, 16.978], [7.8, 5.992, 15.372], [3.616, 8.286, 15.6], [5.283, 6.654, 16.995], [9.611, 10.163, 11.73], [5.816, 7.257, 14.704], [3.619, 7.104, 12.434], [7.64, 7.876, 21.018]]}, "structure_after_r2SCAN": {"cell_angstrom": [10.5, 10.5, 30.0], "elements": "Si Si O O Si O O Si O Si Si Si O O O O Si Si O O O O Si O O O O O Si O Si O O O O O Si O Si O Si O O O O O O O O O Si O Si Si Si Si O Si O O O O O Si Si O O O O O O Si O O O O O O Hf O O O O O Hf O O Hf O Hf O O Hf O O O Hf Hf O Hf Hf O O Hf O O O O Hf Hf O Hf Hf Hf O O O O Hf O O O O O O O Hf O Hf Hf O O Hf O O O O Hf Hf Hf O Hf O O O O P O Tb Tb Tb P Tb O Tb O O O O Tb O O O O O O", "tags": "1001111011100101110100101010010110101001110001111110100011100001001110101122122121122222211111211212222112122221212111122211111121222121212111221111111111111111111111", "positions_angstrom": [[9.171, 1.289, 11.786], [10.06, 7.42, 6.52], [2.42, 7.739, 7.658], [3.54, 8.148, 10.021], [7.808, 2.499, 16.716], [0.635, 3.58, 9.6], [6.592, 5.69, 10.386], [6.4, 3.985, 7.066], [3.92, 1.987, 11.957], [3.096, 2.199, 16.861], [5.823, 9.938, 12.246], [7.18, 6.887, 6.214], [9.618, 8.591, 7.572], [3.963, 3.433, 16.398], [2.889, 2.609, 8.582], [0.483, 9.292, 9.726], [10.254, 3.851, 10.921], [7.28, 4.362, 9.877], [6.654, 5.325, 6.124], [10.544, 5.243, 11.795], [2.307, 5.9, 5.863], [6.117, 7.909, 5.483], [3.806, 3.636, 11.786], [0.992, 3.598, 7.057], [4.071, 4.174, 10.247], [8.722, 7.001, 5.654], [0.288, 7.246, 13.268], [6.251, 1.048, 8.63], [8.091, 9.01, 7.937], [4.862, 4.418, 12.719], [3.432, 8.661, 8.509], [2.001, 0.557, 10.843], [9.207, 1.961, 16.105], [0.709, 1.144, 8.504], [6.171, 0.516, 11.162], [4.889, 4.062, 7.636], [9.676, 6.598, 12.325], [2.571, 5.163, 8.337], [4.986, 8.916, 6.108], [6.408, 9.953, 13.685], [1.476, 0.028, 9.401], [2.244, 0.446, 13.547], [0.806, 8.001, 5.616], [0.138, 6.085, 7.281], [6.625, 2.439, 6.485], [3.849, 0.724, 16.542], [6.414, 3.038, 10.334], [8.248, 6.187, 13.055], [10.302, 2.461, 11.772], [8.747, 4.199, 10.498], [4.11, 8.309, 11.483], [2.778, 10.134, 8.501], [9.553, 9.099, 10.495], [1.266, 2.675, 8.391], [3.678, 4.028, 8.703], [6.469, 0.862, 7.006], [5.767, 8.409, 11.56], [2.91, 0.76, 12.153], [8.408, 1.449, 10.339], [7.447, 4.266, 8.266], [7.717, 10.283, 6.949], [4.834, 8.659, 7.714], [3.55, 8.438, 5.422], [6.819, 1.51, 10.074], [1.484, 5.181, 7.111], [7.299, 7.582, 7.699], [2.296, 3.983, 12.17], [8.249, 9.362, 9.518], [7.204, 3.866, 16.09], [5.354, 0.035, 6.081], [4.047, 9.895, 12.086], [2.321, 7.546, 6.044], [10.54, 2.21, 19.018], [4.847, 4.28, 19.821], [3.745, 4.29, 24.296], [6.19, 7.784, 24.344], [8.18, 0.861, 20.64], [6.51, 6.032, 22.532], [7.627, 0.784, 22.812], [2.854, 7.984, 20.632], [3.789, 6.029, 22.335], [0.152, 9.066, 20.082], [6.875, 1.152, 16.4], [9.044, 9.532, 22.335], [7.628, 4.283, 22.818], [8.998, 7.784, 24.292], [3.744, 0.785, 24.287], [2.378, 7.781, 22.813], [6.185, 0.78, 24.336], [1.367, 4.102, 19.039], [2.438, 0.796, 20.658], [5.242, 7.32, 19.596], [8.75, 9.477, 20.069], [5.244, 2.026, 18.501], [8.992, 0.786, 24.288], [10.096, 4.686, 19.839], [9.902, 8.51, 17.156], [10.292, 6.032, 23.921], [8.846, 7.691, 18.736], [2.379, 4.283, 22.818], [5.043, 9.53, 23.915], [6.509, 2.534, 22.529], [1.264, 9.533, 22.534], [6.74, 7.61, 18.16], [9.944, 5.368, 15.318], [6.189, 4.279, 24.347], [10.292, 9.938, 15.691], [9.037, 2.537, 22.335], [5.041, 6.031, 23.923], [2.375, 0.784, 22.816], [3.788, 2.54, 22.337], [8.573, 5.955, 20.09], [7.63, 7.782, 22.817], [5.474, 0.278, 17.68], [1.26, 6.032, 22.526], [7.867, 2.763, 18.318], [8.236, 7.821, 16.286], [6.636, 9.529, 19.051], [8.847, 2.678, 20.075], [8.996, 4.29, 24.293], [3.792, 9.53, 22.331], [1.258, 2.533, 22.526], [9.181, 10.246, 18.133], [1.331, 9.876, 17.748], [2.49, 4.12, 20.747], [7.714, 4.247, 20.729], [4.036, 2.32, 20.19], [3.98, 9.796, 18.876], [10.291, 9.532, 23.922], [3.779, 5.981, 20.174], [0.94, 7.78, 24.343], [0.934, 0.784, 24.345], [5.04, 2.533, 23.922], [2.699, 2.505, 18.48], [0.939, 4.28, 24.343], [7.28, 5.714, 18.519], [3.748, 7.783, 24.286], [1.982, 9.616, 19.674], [10.29, 2.533, 23.92], [4.997, 9.339, 20.512], [5.194, 0.765, 20.778], [10.55, 1.081, 17.342], [6.514, 9.531, 22.524], [9.038, 6.034, 22.335], [1.967, 5.522, 15.274], [2.528, 5.716, 18.737], [5.104, 7.689, 15.738], [0.729, 4.436, 17.163], [8.22, 0.13, 14.786], [5.547, 4.2, 17.71], [6.014, 6.152, 12.342], [0.726, 5.567, 16.127], [1.992, 5.844, 13.138], [5.794, 8.863, 16.562], [2.208, 10.001, 15.465], [8.384, 1.421, 13.163], [9.362, 7.601, 11.07], [1.647, 1.713, 16.234], [0.64, 6.962, 16.833], [7.895, 5.889, 15.252], [3.696, 8.146, 15.436], [5.379, 6.532, 16.798], [9.601, 10.192, 11.711], [5.914, 7.184, 14.534], [3.693, 7.116, 12.409], [7.71, 7.781, 20.786]]}, "notes_on_the_results": {"known_limit": "Where our DFT code holds a lanthanide's 4f shell in the core, it uses pslibrary's PAW files with an added f projector. That projector was set by agreement with VASP, so a repeat in VASP isn't wholly independent. "}, "run_times": ["melt and quench of 2 cells with the learned potential PET-MAD, 64 runs (166 atoms): 2,420 to 5,360 s each on 4 vCPUs (AMD EPYC, Intel Xeon).", "r²SCAN relaxation in our DFT code, 128 runs (166 atoms): 146 to 1,028 s each on 16 vCPUs (AMD EPYC, Intel Xeon).", "HSE06 single point in our DFT code, 4 runs (166 atoms): 544 to 955 s each on 16 vCPUs (AMD EPYC, Intel Xeon)."]}